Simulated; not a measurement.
{"formula": "Dy2Sn2O7", "space_group": "Fd-3m", "property": "effective masses", "method": {"name": "r²SCAN without spin–orbit coupling or phonons, as the bare bands' conductivity masses, averaged over each edge's carriers at 300 K", "program": "Our DFT code and BoltzTraP2 26.3.1", "known_error": "We have no test with 4f electrons in the core, and in our tests against HSE06 with spin–orbit coupling, r²SCAN's mean masses were 8% off for the electrons of 12 semiconductors and 13% off for the holes of nine, which were mostly too light."}, "notes": ["The distance to the next band is the least at one k-point, among the states within 0.1 eV of the edge.", "Spin–orbit coupling on its heavy atoms can change the masses markedly.", "Real 4f levels, which are left out, can lie within the gap, and then take the place of a band edge.", "The remaining notes are on the crystal's structure and ground state.", "Dy is calculated as trivalent, with its 4f electrons held in the core, so their moment and levels are left out. Its PAW file is pslibrary's, regenerated with an added f projector that was set by agreement with VASP.", "The gap in r²SCAN is usually too narrow, but the 4f levels that are left out, above all Pr's and Tb's, can really lie inside a wide gap, and make the real one narrower still.", "The ground state's values with spin–orbit coupling are our DFT code's without it, plus the changes that VASP finds in r²SCAN, since our DFT code can't add it with our PAW files that hold 4f electrons in the core."], "values": {"electron_mass_mₑ": 0.36, "electron_density_of_states_mass_mₑ": 0.35, "effective_density_of_conduction_states_at_300_K_per_cm3": 5.3e+18, "conduction_bottom_at": "Γ", "distance_to_the_next_conduction_band_eV": 1.68, "hole_mass_mₑ": 1.9, "hole_density_of_states_mass_mₑ": 4.4, "effective_density_of_valence_states_at_300_K_per_cm3": 2.4e+20, "valence_top_at": "Γ", "distance_to_the_next_valence_band_eV": 0.0}, "structure": {"origin_choice": 2, "cell": {"a": 10.385}, "sites": [["Dy", "16c", 0, 0, 0], ["Sn", "16d", 0.5, 0.5, 0.5], ["O", "8a", 0.125, 0.125, 0.125], ["O", "48f", 0.4119, 0.125, 0.125]], "relaxed_in": "r²SCAN", "starting_structure": "a calculated one from the Materials Project"}, "ground_state": {"method": "r²SCAN", "program": "our DFT code", "energy_above_hull_meV_per_atom": 0, "magnetic_order_without_4f_moments": "none"}, "notes_on_the_results": {"notes": ["Three bands meet at the valence top."]}, "run_times": {"this_property": ["Our DFT code, r²SCAN single point with band energies (22 atoms, 3×3×3 k-mesh, bands at 16 k-points): 10 s on 4 vCPUs (AMD EPYC).", "Our DFT code, r²SCAN single point with band energies, 5 runs (22 atoms, 3×3×3 k-mesh): from 8 s (bands at 40 k-points) to 21 s (bands at 320 k-points) on 16 vCPUs (AMD EPYC), summing to 66 s.", "BoltzTraP2, band interpolation and Boltzmann transport (22 atoms, 7 bands, 208 irreducible k-points): 8 s on 4 vCPUs (Intel Xeon).", "Together these used 19 vCPU-minutes."]}}